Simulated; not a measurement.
{"subject": "A step of wet etching: the Si–O bond of SiF₃–OSn(OH)₃, attacked in water by water, helped by H₃PO₄, with 3 further water molecules", "context": "The cluster is a free molecule that stands for one site of a silicate of Sn, with no lattice to hold it. A metal starts with at most four neighbours here, fewer than it has in many solids, and so may react far more easily than its film. Its levels include its uptake of water, which is taken to be fast, so they aren't like for like with a nonmetal's. It can take up only the case's own few waters, which it shares with any second metal, so it may still have too few. The etchant is met in hot phosphoric acid. Clusters and etchants are crossed systematically, so this needn't be a workable etch, and one step's rate isn't a film's etch rate.", "cluster_smiles": "[OH][Sn]([OH])([OH])[O:2][Si:1](F)(F)F", "etchant_smiles": "[OH2:3].OP(O)(O)=O", "numbered_atoms": "1 is the centre, 2 leaves it, and 3 or an atom like it attacks. Protons on N, O, S and halogens are free to move, so the names are of the starting forms.", "total_charge": 0, "method": {"search": "A learned potential (OrbMol-v2), with a correction for the solvent that we fitted to DFT, searched at random for the complexes, intermediates and saddles, with protons passing directly or by way of the other molecules. It kept only paths on which the named etchant breaks the named bond, though a water may bind the centre too, and which leave the cluster's other bonds whole. So an attack by another of the molecules, on another bond or on a capping group may be faster. It also left out structures with a further bridge to a metal, which can be much lower. Most of that search ran on a quicker network that we taught to copy the potential, which then refined the lowest. A second search tried more of the waters on each metal, and other ways of sharing them and their protons, at the minima and saddles of the likelier paths, and a third did so again at those that then seemed to decide the barrier. DFT converged those that seemed clearly lower, and ωB97M-V chose among them. B3LYP-D4 binds each of a metal's ligands about 10 kJ/mol more weakly than ωB97M-V. That, and its liking for H₃O⁺, were then allowed for in choosing those forms, the paths and the side wells. All structures are closed shells, so no path by way of radicals, or of the solid's own electrons and holes, was searched.", "structures_and_vibrations": "B3LYP-D4 in PySCF, in a C-PCM continuum of water with SMD's radii (but at least 2 Å for metals), then converged the lowest candidates, followed each saddle downhill to both its ends by relaxations in short steps, and gave the vibrations, by differences of its forces. Its basis is def2-SVP on H to F, and def2-TZVP on heavier atoms without the main groups' f functions, with diffuse functions on N, chalcogens and halogens. Every structure, vibration and energy here is from DFT or beyond. ", "energies": "Final energies are single points by PySCF, in the def2-TZVPD basis with density fitting, in SMD's continuum of water at 25 °C, with SMD18's radii for Br and I and at least 2 Å for each metal. Elements past Kr have def2's scalar-relativistic core potentials, and there is no other relativity, no spin–orbit coupling and no counterpoise correction. The second continuum is C-PCM, with 1.2 times the van der Waals radii (1.32 Å for H, and at least 2.4 Å for metals) and no surface tensions. The values in a vacuum are on the same structures. There most ions with two or more negative charges don't bind their last electrons, which only the basis holds in. CCSD(T) is a composite estimate of its basis limit in a vacuum, with ωB97M-V's solvation energy added: Hartree–Fock in quadruple zeta, MP2's correlation extrapolated from triple and quadruple zeta (both by PySCF), and Psi4's DLPNO-CCSD(T) less its local MP2 in triple zeta, with its normal cut-offs, but for a tight one on pairs and looser ones on triples. The bases are jun-cc-pV(n+d)Z for H, B to F and Al to Cl, cc-pwCVnZ for the d block, and aug-cc-pwCVnZ less its highest diffuse shell for the heavier p block, with core potentials from Cu on. The d block's outer cores and the heavier p block's d shells are correlated, and other cores are frozen. On 14 small reactions of ours, the local approximation was 0.014 eV (0.6% of their mean size) from canonical CCSD(T) on average, and at most 0.04 eV (3%), and bound every complex a little too weakly.", "charges_and_bond_orders": "Charges, Wiberg's bond orders (both in intrinsic atomic orbitals) and frontier levels are ωB97M-V's in SMD. Atoms are numbered by their lines in that point's own structure, and angles are in degrees.", "free_energies": "A free energy adds to each method's energy the zero-point and thermal terms of a rigid rotor and harmonic oscillator, with Grimme's free-rotor entropy for soft modes, at 1 mol/L. Each state is the lowest arrangement that was found for it, with no symmetry number or entropy of conformers, so values are for one bond. Changes of conformer and of hydrogen bonds, the moves of protons away from an intermediate's centre or within the reactants' and products' complexes, and a metal's uptake of water are all taken to be fast.", "barriers_and_rates": "The barrier is the largest rise in free energy along the path, from the separate reactants, their complex, or any intermediate that is reached before that rise's top. B3LYP-D4, with estimated thermal terms, judges which minima off the path are so reached. But where such a minimum seemed deep enough to raise the barrier, and its way in lay within about 30 kJ/mol of that top, ωB97M-V at 25 °C settles it for all methods. Every method's barrier is along the path that is lowest by ωB97M-V, which needn't be its own lowest. Rates are Eyring's, with no tunnelling or recrossing. The continuum is that of pure water at 25 °C at every temperature, which is a rough stand-in for a hot or concentrated bath, and its own entropy is counted in the energy. Bringing molecules together costs a gas's entropy here, so a barrier from the separate reactants probably grows too fast with temperature, by roughly 15 kJ/mol in 100 K, and these rates give no reliable activation energy."}, "known_errors": "These calculations missed their check against measurements, in every method. On 31 measured rates of molecules in water, ωB97M-V's barriers are 13 kJ/mol (17%) off on average, which is over a hundredfold in rate. It orders 49 of 53 clearly different pairs of molecules' rates rightly, but its differences are about as far off as the measured ones are large. Against 19 etch rates of Si, Ge and their compounds, each taken as one site's barrier, it's 27 kJ/mol (30%) off, and orders only 16 of 21 clear pairs rightly, so it doesn't predict selectivities. Its 22 activation energies are 30 kJ/mol (51%) too low on average. No molecule tested an oxidation, fluoride's attack on Si, or any bond of Si or Ge but Si–O, and nothing tested HfO₂, ZrO₂, a low-k film or any III–V compound but AlN. For Si–O bonds, ωB97M-V's barriers are 13 kJ/mol (19%) too high on average for four methylsiloxanes with H₃O⁺ and OH⁻, but 30 (30%) too low against six etch rates of silica. Water's own path also runs in such a bath, so a barrier above water's doesn't mean that this etchant slows the step. In our own tests, three new searches in place of the one, with an earlier and less thorough way of following them up, moved 102 barriers by 4 kJ/mol (6%) on average, 13 of them by over 10, and by at most 26. Converging and vibrating the structures again in a triple-zeta basis on every atom moved 21 smaller cases' barriers by 1.2 kJ/mol (1.4%) on average, and by at most 4. The forces leave out the grid's response. Adding it, on a finer grid, moved 34 structures' free energies by 0.3 kJ/mol on average (0.4% of a typical barrier), and by at most 3.", "separate_reactants": {"about": "The zero of every level is the cluster alone at 1 mol/L, and the etchant together with its waters at 1 mol/L, each in the continuum. Its metal has taken up no more water there, so the other levels include any that it then binds.", "cluster": {"centre": "Si6", "centre's_charge": 2.13, "centre's_neighbours": [{"atoms": "Si6–O5", "group": "O(Sn), which leaves", "length_ang": 1.573, "bond_order": 0.87, "charge": -1.03, "hydrogen_bonds_accepted": 0}, {"atoms": "Si6–F7", "group": "F", "length_ang": 1.59, "bond_order": 0.65, "charge": -0.57, "hydrogen_bonds_accepted": 0, "angle_from_the_leaving_atom": 112}, {"atoms": "Si6–F8", "group": "F", "length_ang": 1.59, "bond_order": 0.65, "charge": -0.57, "hydrogen_bonds_accepted": 0, "angle_from_the_leaving_atom": 113}, {"atoms": "Si6–F9", "group": "F", "length_ang": 1.591, "bond_order": 0.65, "charge": -0.57, "hydrogen_bonds_accepted": 0, "angle_from_the_leaving_atom": 113}], "highest_filled_eV": -11.741, "lowest_empty_eV": -0.347, "imaginary_modes_counted_as_real_per_cm": ["26i"]}, "etchant_with_its_waters": {"molecules": "H₃PO₄ + 4 H₂O", "highest_filled_eV": -11.133}}, "mechanism": "associative: the centre takes a new group, and the bond breaks afterwards", "lowest_path_found": [{"point": "the reactants' complex", "molecules": "SiSnH₇O₆F₃ + H₃PO₄ + 2 H₂O", "free_energy_at_25_C_kJ_per_mol": {"ωB97M-V": -48.4, "PBE0-D3(BJ)": -40.4, "r²SCAN-D4": -59.3, "LC-ωPBE-D3(BJ)": -48.1, "ωB97M-V in C-PCM": -44.1}, "energy_without_thermal_terms_by_ωB97M-V_kJ_per_mol": -127.4, "centre": "Si6", "centre's_charge": 2.09, "centre's_neighbours": [{"atoms": "Si6–O5", "group": "O(Sn), which leaves", "length_ang": 1.579, "bond_order": 0.86, "charge": -1.02, "hydrogen_bonds_accepted": 1}, {"atoms": "Si6–F7", "group": "F", "length_ang": 1.59, "bond_order": 0.65, "charge": -0.57, "hydrogen_bonds_accepted": 0, "angle_from_the_leaving_atom": 115}, {"atoms": "Si6–F8", "group": "F", "length_ang": 1.593, "bond_order": 0.65, "charge": -0.57, "hydrogen_bonds_accepted": 0, "angle_from_the_leaving_atom": 110}, {"atoms": "Si6–F9", "group": "F", "length_ang": 1.591, "bond_order": 0.65, "charge": -0.57, "hydrogen_bonds_accepted": 0, "angle_from_the_leaving_atom": 114}]}, {"point": "saddle 1", "what": "Between the two ends of its descents, Si6–O17 forms.", "unstable_mode_per_cm": "175i", "that_mode_mostly_changes": ["Si6–O17"], "free_energy_at_25_C_kJ_per_mol": {"ωB97M-V": -23.6, "PBE0-D3(BJ)": -9.5, "r²SCAN-D4": -30.5, "LC-ωPBE-D3(BJ)": -18.4, "ωB97M-V in C-PCM": -24.6}, "energy_without_thermal_terms_by_ωB97M-V_kJ_per_mol": -113.0, "centre": "Si6", "centre's_charge": 2.04, "centre's_neighbours": [{"atoms": "Si6–O5", "group": "O(Sn), which leaves", "length_ang": 1.58, "bond_order": 0.85, "charge": -1.04, "hydrogen_bonds_accepted": 0}, {"atoms": "Si6–F7", "group": "F", "length_ang": 1.601, "bond_order": 0.64, "charge": -0.57, "hydrogen_bonds_accepted": 0, "angle_from_the_leaving_atom": 119}, {"atoms": "Si6–F8", "group": "F", "length_ang": 1.603, "bond_order": 0.63, "charge": -0.58, "hydrogen_bonds_accepted": 0, "angle_from_the_leaving_atom": 123}, {"atoms": "Si6–F9", "group": "F", "length_ang": 1.652, "bond_order": 0.56, "charge": -0.59, "hydrogen_bonds_accepted": 1, "angle_from_the_leaving_atom": 102}, {"atoms": "Si6–O17", "group": "OH₂", "length_ang": 2.261, "bond_order": 0.22, "charge": -0.71, "hydrogen_bonds_accepted": 1, "angle_from_the_leaving_atom": 81}]}, {"point": "intermediate 1", "what": "an adduct", "molecules": "SiSnH₁₀O₇F₃⁺ + H₂PO₄⁻ + H₂O", "free_energy_at_25_C_kJ_per_mol": {"ωB97M-V": -30.5, "PBE0-D3(BJ)": -20.4, "r²SCAN-D4": -40.1, "LC-ωPBE-D3(BJ)": -30.8, "ωB97M-V in C-PCM": -27.6}, "energy_without_thermal_terms_by_ωB97M-V_kJ_per_mol": -120.1, "centre": "Si6", "centre's_charge": 2.01, "centre's_neighbours": [{"atoms": "Si6–O5", "group": "O(Sn), which leaves", "length_ang": 1.604, "bond_order": 0.81, "charge": -1.04, "hydrogen_bonds_accepted": 0}, {"atoms": "Si6–F7", "group": "F", "length_ang": 1.626, "bond_order": 0.6, "charge": -0.6, "hydrogen_bonds_accepted": 0, "angle_from_the_leaving_atom": 122}, {"atoms": "Si6–F8", "group": "F", "length_ang": 1.625, "bond_order": 0.6, "charge": -0.6, "hydrogen_bonds_accepted": 0, "angle_from_the_leaving_atom": 123}, {"atoms": "Si6–F9", "group": "F", "length_ang": 1.708, "bond_order": 0.5, "charge": -0.6, "hydrogen_bonds_accepted": 1, "angle_from_the_leaving_atom": 97}, {"atoms": "Si6–O17", "group": "OH₂", "length_ang": 1.881, "bond_order": 0.41, "charge": -0.71, "hydrogen_bonds_accepted": 0, "angle_from_the_leaving_atom": 88}]}, {"point": "saddle 2", "what": "Between the two ends of its descents, H24 moves from O17 to O11.", "unstable_mode_per_cm": "330i", "that_mode_mostly_changes": ["O17–H24", "O11–H24"], "free_energy_at_25_C_kJ_per_mol": {"ωB97M-V": -34.5, "PBE0-D3(BJ)": -26.5, "r²SCAN-D4": -47.6, "LC-ωPBE-D3(BJ)": -36.5, "ωB97M-V in C-PCM": -35.4}, "energy_without_thermal_terms_by_ωB97M-V_kJ_per_mol": -112.9, "note": "By ωB97M-V, with the thermal terms, it lies under a neighbouring minimum, and so is no barrier from that side.", "centre": "Si6", "centre's_charge": 1.99, "centre's_neighbours": [{"atoms": "Si6–O5", "group": "O(Sn), which leaves", "length_ang": 1.618, "bond_order": 0.78, "charge": -1.04, "hydrogen_bonds_accepted": 0}, {"atoms": "Si6–F7", "group": "F", "length_ang": 1.639, "bond_order": 0.59, "charge": -0.6, "hydrogen_bonds_accepted": 0, "angle_from_the_leaving_atom": 123}, {"atoms": "Si6–F8", "group": "F", "length_ang": 1.638, "bond_order": 0.59, "charge": -0.6, "hydrogen_bonds_accepted": 0, "angle_from_the_leaving_atom": 122}, {"atoms": "Si6–F9", "group": "F", "length_ang": 1.742, "bond_order": 0.47, "charge": -0.6, "hydrogen_bonds_accepted": 1, "angle_from_the_leaving_atom": 95}, {"atoms": "Si6–O17", "group": "OH", "length_ang": 1.786, "bond_order": 0.51, "charge": -0.81, "hydrogen_bonds_accepted": 1, "angle_from_the_leaving_atom": 90}], "other_changing_bonds": [{"atoms": "O11–H24", "length_ang": 1.136, "bond_order": 0.49}, {"atoms": "O17–H24", "length_ang": 1.285, "bond_order": 0.34}]}, {"point": "intermediate 2", "what": "an adduct", "molecules": "SiSnH₁₀O₇F₃⁺ + H₂PO₄⁻ + H₂O", "free_energy_at_25_C_kJ_per_mol": {"ωB97M-V": -46.1, "PBE0-D3(BJ)": -36.5, "r²SCAN-D4": -57.0, "LC-ωPBE-D3(BJ)": -48.5, "ωB97M-V in C-PCM": -42.4}, "energy_without_thermal_terms_by_ωB97M-V_kJ_per_mol": -132.0, "centre": "Si6", "centre's_charge": 1.98, "centre's_neighbours": [{"atoms": "Si6–O5", "group": "O(Sn), which leaves", "length_ang": 1.628, "bond_order": 0.76, "charge": -1.03, "hydrogen_bonds_accepted": 0}, {"atoms": "Si6–F7", "group": "F", "length_ang": 1.74, "bond_order": 0.46, "charge": -0.6, "hydrogen_bonds_accepted": 1, "angle_from_the_leaving_atom": 95}, {"atoms": "Si6–F8", "group": "F", "length_ang": 1.636, "bond_order": 0.6, "charge": -0.6, "hydrogen_bonds_accepted": 0, "angle_from_the_leaving_atom": 118}, {"atoms": "Si6–F9", "group": "F", "length_ang": 1.741, "bond_order": 0.46, "charge": -0.61, "hydrogen_bonds_accepted": 1, "angle_from_the_leaving_atom": 91}, {"atoms": "Si6–O17", "group": "OH", "length_ang": 1.673, "bond_order": 0.69, "charge": -0.89, "hydrogen_bonds_accepted": 1, "angle_from_the_leaving_atom": 120}]}, {"point": "saddle 3", "what": "Between the two ends of its descents, H31 moves from O11 to O5.", "unstable_mode_per_cm": "662i", "that_mode_mostly_changes": ["O11–H31", "O5–H31"], "free_energy_at_25_C_kJ_per_mol": {"ωB97M-V": -26.5, "PBE0-D3(BJ)": -18.0, "r²SCAN-D4": -41.6, "LC-ωPBE-D3(BJ)": -27.7, "ωB97M-V in C-PCM": -14.9}, "energy_without_thermal_terms_by_ωB97M-V_kJ_per_mol": -109.0, "note": "By ωB97M-V, with the thermal terms, it lies under a neighbouring minimum, and so is no barrier from that side.", "centre": "Si6", "centre's_charge": 2.0, "centre's_neighbours": [{"atoms": "Si6–O5", "group": "OH(Sn), which leaves", "length_ang": 1.683, "bond_order": 0.65, "charge": -0.91, "hydrogen_bonds_accepted": 0}, {"atoms": "Si6–F7", "group": "F", "length_ang": 1.709, "bond_order": 0.48, "charge": -0.6, "hydrogen_bonds_accepted": 1, "angle_from_the_leaving_atom": 92}, {"atoms": "Si6–F8", "group": "F", "length_ang": 1.63, "bond_order": 0.61, "charge": -0.59, "hydrogen_bonds_accepted": 0, "angle_from_the_leaving_atom": 118}, {"atoms": "Si6–F9", "group": "F", "length_ang": 1.715, "bond_order": 0.49, "charge": -0.61, "hydrogen_bonds_accepted": 1, "angle_from_the_leaving_atom": 90}, {"atoms": "Si6–O17", "group": "OH", "length_ang": 1.663, "bond_order": 0.71, "charge": -0.88, "hydrogen_bonds_accepted": 1, "angle_from_the_leaving_atom": 119}], "other_changing_bonds": [{"atoms": "O5–H31", "length_ang": 1.187, "bond_order": 0.43}, {"atoms": "O11–H31", "length_ang": 1.237, "bond_order": 0.39}]}, {"point": "intermediate 3", "what": "an adduct", "molecules": "SiSnH₁₀O₇F₃⁺ + H₂PO₄⁻ + H₂O", "free_energy_at_25_C_kJ_per_mol": {"ωB97M-V": -21.6, "PBE0-D3(BJ)": -12.4, "r²SCAN-D4": -33.3, "LC-ωPBE-D3(BJ)": -22.3, "ωB97M-V in C-PCM": -4.1}, "energy_without_thermal_terms_by_ωB97M-V_kJ_per_mol": -114.1, "centre": "Si6", "centre's_charge": 2.01, "centre's_neighbours": [{"atoms": "Si6–O5", "group": "OH(Sn), which leaves", "length_ang": 1.705, "bond_order": 0.6, "charge": -0.85, "hydrogen_bonds_accepted": 0}, {"atoms": "Si6–F7", "group": "F", "length_ang": 1.7, "bond_order": 0.49, "charge": -0.6, "hydrogen_bonds_accepted": 1, "angle_from_the_leaving_atom": 90}, {"atoms": "Si6–F8", "group": "F", "length_ang": 1.626, "bond_order": 0.62, "charge": -0.59, "hydrogen_bonds_accepted": 0, "angle_from_the_leaving_atom": 118}, {"atoms": "Si6–F9", "group": "F", "length_ang": 1.704, "bond_order": 0.5, "charge": -0.61, "hydrogen_bonds_accepted": 1, "angle_from_the_leaving_atom": 90}, {"atoms": "Si6–O17", "group": "OH", "length_ang": 1.658, "bond_order": 0.71, "charge": -0.89, "hydrogen_bonds_accepted": 1, "angle_from_the_leaving_atom": 118}]}, {"point": "saddle 4", "what": "Between the two ends of its descents, Si6–O5 breaks.", "unstable_mode_per_cm": "72i", "that_mode_mostly_changes": ["O5–Si6"], "free_energy_at_25_C_kJ_per_mol": {"ωB97M-V": -17.3, "PBE0-D3(BJ)": -5.0, "r²SCAN-D4": -26.1, "LC-ωPBE-D3(BJ)": -12.7, "ωB97M-V in C-PCM": -7.6}, "energy_without_thermal_terms_by_ωB97M-V_kJ_per_mol": -104.9, "centre": "Si6", "centre's_charge": 2.05, "centre's_neighbours": [{"atoms": "Si6–O5", "group": "OH(Sn), which leaves", "length_ang": 2.265, "bond_order": 0.23, "charge": -0.83, "hydrogen_bonds_accepted": 1}, {"atoms": "Si6–F7", "group": "F", "length_ang": 1.626, "bond_order": 0.6, "charge": -0.6, "hydrogen_bonds_accepted": 0, "angle_from_the_leaving_atom": 175}, {"atoms": "Si6–F8", "group": "F", "length_ang": 1.615, "bond_order": 0.6, "charge": -0.57, "hydrogen_bonds_accepted": 1, "angle_from_the_leaving_atom": 82}, {"atoms": "Si6–F9", "group": "F", "length_ang": 1.602, "bond_order": 0.63, "charge": -0.58, "hydrogen_bonds_accepted": 0, "angle_from_the_leaving_atom": 79}, {"atoms": "Si6–O16", "group": "OH", "length_ang": 1.603, "bond_order": 0.83, "charge": -0.92, "hydrogen_bonds_accepted": 0, "angle_from_the_leaving_atom": 85}]}, {"point": "the products' complex", "molecules": "SnH₉PO₉ + SiHOF₃ + 2 H₂O", "free_energy_at_25_C_kJ_per_mol": {"ωB97M-V": -40.7, "PBE0-D3(BJ)": -33.7, "r²SCAN-D4": -50.8, "LC-ωPBE-D3(BJ)": -40.3, "ωB97M-V in C-PCM": -35.1}, "energy_without_thermal_terms_by_ωB97M-V_kJ_per_mol": -121.1, "centre": "Si6", "centre's_charge": 2.11, "centre's_neighbours": [{"atoms": "Si6–O5", "group": "OH₂(Sn), which leaves", "length_ang": 3.936, "bond_order": 0, "charge": -0.71, "hydrogen_bonds_accepted": 0}, {"atoms": "Si6–F7", "group": "F", "length_ang": 1.593, "bond_order": 0.64, "charge": -0.57, "hydrogen_bonds_accepted": 0}, {"atoms": "Si6–F8", "group": "F", "length_ang": 1.596, "bond_order": 0.64, "charge": -0.57, "hydrogen_bonds_accepted": 0}, {"atoms": "Si6–F9", "group": "F", "length_ang": 1.59, "bond_order": 0.65, "charge": -0.57, "hydrogen_bonds_accepted": 0}, {"atoms": "Si6–O10", "group": "OH", "length_ang": 1.575, "bond_order": 0.9, "charge": -0.95, "hydrogen_bonds_accepted": 0}]}], "net_reaction": {"about": "That bond's reaction with the neutral reagent, between separate molecules in the continuum with no explicit water, each at 1 mol/L but for water, which is pure. Against eight measured equilibria, ωB97M-V's net reactions are 28 kJ/mol (109%) too favourable for the four in which HF replaces a borate's OH, and 6 (47%) off on average for the rest.", "smiles": "O + [OH][Sn]([OH])([OH])[O][Si](F)(F)F >> O[Si](F)(F)F + [OH][Sn]([OH])([OH])[OH]", "free_energy_at_25_C_kJ_per_mol": {"ωB97M-V": 1.3, "PBE0-D3(BJ)": 0.8, "r²SCAN-D4": -1.2, "LC-ωPBE-D3(BJ)": 3.6, "CCSD(T)": 1.5, "ωB97M-V in C-PCM": -0.1}, "energy_without_thermal_terms_by_ωB97M-V_kJ_per_mol": 23.3}, "other_saddles_or_held_points": {"about": "These are the structures' own B3LYP-D4 energies, with no thermal terms, above the reactants' complex. None is on the paths above.", "list": [{"between": ["the reactants' complex", "an adduct"], "is_a_saddle": true, "energy_kJ_per_mol": 23.9, "changing_bonds_ang": ["Si–O 2.26"]}, {"between": ["an adduct", "an adduct"], "is_a_saddle": true, "energy_kJ_per_mol": 24.7, "changing_bonds_ang": ["Si–O 3.15"]}, {"between": ["an adduct", "an adduct"], "is_a_saddle": true, "energy_kJ_per_mol": 35.0, "changing_bonds_ang": ["O–H 1.69", "O–H 1.25", "O–H 1.18"]}, {"between": ["an adduct", "an adduct"], "is_a_saddle": true, "energy_kJ_per_mol": 38.3, "changing_bonds_ang": ["O–H 2.31"]}]}, "starts_in_the_search": 9969, "series": ["SiF₃ bound to a metal through O, in which what changes is the group that leaves", "SiF₃–OSn(OH)₃ with each etchant"], "structures_ang": {"the separate cluster": ["O 2.213 0.956 -1.183", "Sn 0.502 0.003 -1.011", "O 0.722 -1.949 -1.141", "O -1.029 0.568 -2.116", "O 0.092 0.441 0.887", "Si -0.738 0.092 2.177", "F -1.473 1.366 2.779", "F 0.172 -0.476 3.351", "F -1.869 -0.999 1.928", "H 2.603 0.844 -2.068", "H -0.103 -2.384 -1.420", "H -1.092 1.538 -2.183"], "the reactants' complex": ["O 0.205 1.855 1.784", "Sn 0.799 0.922 -0.118", "O 1.362 -0.163 -1.748", "O -0.947 1.597 -0.962", "O -0.296 -0.652 0.696", "Si -0.814 -1.011 2.143", "F 0.272 -0.906 3.299", "F -1.327 -2.518 2.184", "F -2.053 -0.139 2.630", "O 2.393 0.038 1.091", "O -2.668 -2.329 -3.315", "P -1.776 -1.492 -2.489", "O -0.481 -1.051 -3.262", "O -2.494 -0.188 -1.978", "O -1.288 -2.280 -1.201", "O -2.059 2.951 1.161", "O 2.220 -2.553 0.962", "O 1.938 2.552 -0.404", "H 0.856 2.460 2.179", "H 1.965 -0.889 -1.520", "H -1.882 0.528 -1.571", "H 3.283 0.370 0.883", "H 2.421 -0.976 1.039", "H -0.673 2.359 1.690", "H 0.280 -0.687 -2.665", "H -0.766 2.259 -1.650", "H -1.922 2.510 0.289", "H -2.820 2.503 1.562", "H 1.619 -2.758 0.227", "H 3.031 -3.050 0.770", "H 2.486 2.440 -1.198", "H -0.865 -1.703 -0.508"], "saddle 1": ["O 1.311 -3.387 -0.399", "Sn 0.430 -1.666 0.101", "O 1.413 -0.428 -1.332", "O -0.915 -2.938 1.310", "O -0.823 -0.162 0.526", "Si -2.309 0.295 0.801", "F -2.570 1.493 1.831", "F -3.468 0.197 -0.303", "F -2.867 -0.934 1.753", "O -0.831 0.348 -2.645", "O 0.448 3.062 0.461", "P 1.747 2.392 0.799", "O 2.702 3.584 1.303", "O 1.608 1.471 2.087", "O 2.443 1.618 -0.299", "O -1.065 -2.042 -1.494", "O -1.685 1.977 -0.574", "O 1.586 -1.093 1.657", "H 2.106 -3.215 -0.929", "H 0.750 -0.062 -1.974", "H -1.666 -2.449 1.706", "H 1.634 0.473 1.911", "H -1.151 -1.241 -2.087", "H -0.853 2.410 -0.197", "H -0.495 -3.446 2.027", "H 2.454 -1.528 1.659", "H 3.597 3.294 1.547", "H -0.855 -2.802 -2.066", "H 1.856 0.408 -0.892", "H -2.331 2.688 -0.707", "H -1.196 1.032 -2.032", "H -1.008 0.649 -3.549"], "intermediate 1": ["O 1.283 -2.889 -0.650", "Sn 0.372 -1.118 -0.416", "O 1.494 -0.002 -1.685", "O -0.921 -2.302 0.902", "O -0.745 0.490 -0.030", "Si -1.865 1.157 0.904", "F -1.500 1.870 2.319", "F -3.400 1.367 0.415", "F -2.319 -0.262 1.739", "O -2.307 -3.729 -0.932", "O 0.873 3.574 0.122", "P 2.084 2.770 0.520", "O 3.195 3.860 0.900", "O 1.904 1.798 1.663", "O 2.733 2.043 -0.727", "O -1.031 -1.644 -2.040", "O -1.507 2.799 0.061", "O 1.474 -0.646 1.358", "H 1.945 -2.843 -1.359", "H 2.131 -0.539 -2.183", "H -1.478 -2.948 0.391", "H 1.681 0.375 1.482", "H -1.607 -2.424 -1.809", "H -0.510 3.109 0.088", "H -1.549 -1.690 1.356", "H 2.306 -1.137 1.464", "H 4.016 3.481 1.258", "H -1.627 -0.918 -2.295", "H 2.229 1.231 -1.086", "H -2.054 3.554 0.333", "H -2.026 -4.624 -1.184", "H -3.276 -3.763 -0.880"], "saddle 2": ["O 1.281 -2.894 -0.592", "Sn 0.351 -1.128 -0.401", "O 1.516 -0.033 -1.658", "O -0.970 -2.305 0.888", "O -0.750 0.488 -0.048", "Si -1.841 1.200 0.913", "F -1.471 1.775 2.403", "F -3.404 1.395 0.465", "F -2.325 -0.281 1.694", "O -2.318 -3.736 -0.984", "O 0.828 3.580 0.047", "P 2.061 2.768 0.471", "O 3.115 3.914 0.798", "O 1.851 1.844 1.634", "O 2.685 2.035 -0.767", "O -0.998 -1.668 -2.063", "O -1.453 2.787 0.194", "O 1.434 -0.643 1.398", "H 2.009 -2.833 -1.231", "H 2.159 -0.577 -2.141", "H -1.517 -2.951 0.369", "H 1.636 0.363 1.502", "H -1.582 -2.446 -1.841", "H -0.230 3.176 0.136", "H -1.604 -1.668 1.311", "H 2.266 -1.130 1.523", "H 3.978 3.591 1.110", "H -1.586 -0.944 -2.342", "H 2.200 1.185 -1.107", "H -1.991 3.528 0.513", "H -2.042 -4.635 -1.227", "H -3.289 -3.756 -0.968"], "intermediate 2": ["O 1.045 -3.180 -0.934", "Sn 0.280 -1.421 -0.404", "O 1.705 -0.492 -1.666", "O -1.185 -2.388 0.903", "O -0.395 0.371 0.041", "Si -1.549 1.206 0.830", "F -2.344 -0.200 1.479", "F -1.257 1.673 2.371", "F -0.871 2.722 0.308", "O -3.460 -0.499 -1.699", "O 1.671 3.277 0.688", "P 2.695 2.058 0.662", "O 4.072 2.803 0.987", "O 2.359 1.069 1.750", "O 2.855 1.510 -0.731", "O -1.117 -1.493 -2.039", "O -2.991 1.573 0.066", "O 1.538 -1.254 1.316", "H 0.570 -3.917 -0.517", "H 2.380 -1.090 -2.030", "H -1.735 -3.073 0.481", "H 1.908 -0.290 1.494", "H -1.207 -2.366 -2.459", "H 0.719 3.039 0.547", "H -1.797 -1.673 1.233", "H 2.284 -1.876 1.349", "H 4.137 3.147 1.894", "H -2.062 -1.115 -1.889", "H 2.197 0.346 -1.260", "H -2.982 2.411 -0.421", "H -3.401 0.256 -1.065", "H -4.063 -1.136 -1.285"], "saddle 3": ["O -1.435 1.807 -0.642", "Sn -1.527 -0.371 -0.528", "O -2.107 -0.285 1.405", "O -1.429 -2.543 -0.542", "O 0.434 -0.256 0.201", "Si 1.785 -1.252 0.328", "F 1.119 -2.387 -0.763", "F 1.782 -2.409 1.477", "F 2.486 -0.177 1.465", "O 1.778 0.100 -2.945", "O 0.510 1.987 1.099", "P 0.241 2.201 2.612", "O 1.312 1.294 3.377", "O -1.178 1.591 2.947", "O 0.316 3.599 3.097", "O -3.278 -0.425 -1.483", "O 3.045 -1.028 -0.734", "O -0.644 -0.534 -2.458", "H -0.730 2.159 -0.024", "H -1.510 0.842 2.346", "H -0.485 -2.827 -0.625", "H 2.353 -0.321 -2.263", "H 2.059 -0.280 -3.792", "H -1.261 2.176 -1.526", "H -1.791 -2.971 0.256", "H -1.208 -0.239 -3.194", "H 1.784 0.661 2.788", "H -3.964 0.037 -0.974", "H -3.075 -0.294 1.492", "H 3.737 -0.423 -0.425", "H 0.547 0.823 0.682", "H 0.331 -0.254 -2.656"], "intermediate 3": ["O -1.474 1.803 -0.517", "Sn -1.603 -0.338 -0.489", "O -2.042 -0.356 1.469", "O -1.402 -2.497 -0.640", "O 0.446 -0.240 0.199", "Si 1.839 -1.213 0.334", "F 1.152 -2.347 -0.731", "F 1.876 -2.355 1.491", "F 2.497 -0.096 1.440", "O 1.683 0.167 -2.906", "O 0.407 2.141 1.139", "P 0.187 2.309 2.646", "O 1.367 1.491 3.365", "O -1.164 1.566 3.037", "O 0.156 3.685 3.205", "O -3.469 -0.388 -1.181", "O 3.068 -0.973 -0.754", "O -0.772 -0.311 -2.448", "H -0.753 2.130 0.138", "H -1.455 0.818 2.428", "H -0.447 -2.756 -0.671", "H 2.288 -0.269 -2.264", "H 1.935 -0.175 -3.778", "H -1.296 2.205 -1.386", "H -1.822 -3.003 0.079", "H 0.239 -0.133 -2.609", "H 1.792 0.824 2.783", "H -3.502 -0.546 -2.139", "H -3.001 -0.422 1.615", "H 3.757 -0.352 -0.470", "H 0.547 0.687 0.630", "H -1.033 -1.059 -3.013"], "saddle 4": ["O -0.382 2.367 1.427", "Sn 0.889 0.584 0.937", "O -0.420 -0.648 1.935", "O 2.219 -0.770 0.206", "O -0.407 0.227 -0.642", "Si -2.645 0.563 -0.740", "F -4.235 0.824 -0.953", "F -2.182 2.110 -0.717", "F -2.371 -0.122 -2.163", "O 1.919 1.266 2.518", "O -0.310 -4.829 -0.629", "P 0.012 -3.450 -0.211", "O -0.575 -3.131 1.216", "O -0.596 -2.391 -1.215", "O 1.562 -3.198 -0.157", "O -2.698 -0.255 0.637", "O 0.855 1.580 -2.721", "O 1.867 2.110 -0.330", "H -1.053 2.592 0.754", "H -1.873 -0.449 1.165", "H 3.094 -0.688 0.618", "H 2.643 0.656 2.734", "H -0.047 0.599 -1.480", "H -0.848 2.322 2.280", "H -0.479 -2.169 1.533", "H -0.467 -1.422 -0.988", "H -0.412 -0.527 2.898", "H 1.847 -2.220 0.008", "H 1.417 1.130 -3.371", "H 0.354 2.246 -3.220", "H 1.582 2.065 -1.288", "H 1.741 3.030 -0.037"], "the products' complex": ["O -1.205 3.378 0.097", "Sn -0.964 1.418 -0.276", "O -0.182 1.694 -2.138", "O -1.491 0.958 1.815", "O 1.017 1.515 0.666", "Si 2.644 -0.570 -2.249", "F 3.435 0.542 -1.426", "F 2.330 -1.716 -1.184", "F 3.694 -1.224 -3.248", "O 1.405 -0.017 -3.048", "O -0.958 -2.648 -1.939", "P -1.283 -1.899 -0.698", "O -0.502 -0.582 -0.495", "O -0.970 -2.826 0.551", "O -2.826 -1.549 -0.586", "O -2.874 1.002 -0.871", "O -0.416 -1.283 2.647", "O 2.035 -0.726 1.627", "H -1.079 3.578 1.038", "H 0.125 2.601 -2.291", "H -2.451 0.936 1.968", "H 0.747 0.698 -2.665", "H 1.690 1.967 0.129", "H -0.846 -2.324 1.406", "H -3.534 1.543 -0.409", "H 2.849 -0.615 2.145", "H 1.430 0.660 0.997", "H -3.008 -0.552 -0.695", "H 0.545 -1.143 2.457", "H -0.490 -1.552 3.575", "H 2.255 -1.356 0.920", "H -1.121 0.092 2.180"]}, "run_times": ["search by a learned potential (OrbMol-v2) plus a model of solvation (32 atoms): 942 s on 32 vCPUs (Intel Xeon).", "convergence of saddles, with the descents to their ends, by B3LYP-D4 in C-PCM water, in PySCF, 9 runs (32 atoms): 1,266 to 3,681 s each on 16 vCPUs (AMD EPYC, Intel Xeon).", "relaxation of the lowest candidates by B3LYP-D4 in C-PCM water, in PySCF, 9 runs (32 atoms): 235 to 1,659 s each on 16 vCPUs (AMD EPYC, Intel Xeon).", "search by a learned potential (OrbMol-v2) plus a model of solvation, 5 runs (12 to 32 atoms): 83 to 2,734 s each on 16 vCPUs (AMD EPYC, Intel Xeon).", "vibrations by B3LYP-D4 in C-PCM water, in PySCF, 9 runs (32 atoms): 1,555 to 2,829 s each on 32 vCPUs (AMD EPYC, Intel Xeon).", "def2-TZVPD single points in PySCF, in four functionals in SMD water, and in ωB97M-V also in C-PCM and a vacuum, 12 runs (32 atoms): 666 to 1,388 s each on 16 vCPUs (AMD EPYC, Intel Xeon).", "relaxation of the lowest candidates by B3LYP-D4 in C-PCM water, in PySCF, 3 runs (12 to 20 atoms): 146 to 458 s each on 8 vCPUs (AMD EPYC).", "vibrations by B3LYP-D4 in C-PCM water, in PySCF, 3 runs (12 to 20 atoms): 145 to 352 s each on 16 vCPUs (AMD EPYC, Intel Xeon).", "def2-TZVPD single points in PySCF, in four functionals in SMD water, and in ωB97M-V also in C-PCM and a vacuum, 6 runs (3 to 20 atoms): 18 to 464 s each on 4 vCPUs (AMD EPYC, Intel Xeon).", "search by a learned potential (OrbMol-v2) plus a model of solvation, 3 runs (3 to 9 atoms): 10 to 143 s each on 4 vCPUs (AMD EPYC).", "relaxation of the lowest candidates by B3LYP-D4 in C-PCM water, in PySCF, 3 runs (3 to 9 atoms): 16 to 108 s each on 4 vCPUs (AMD EPYC).", "vibrations by B3LYP-D4 in C-PCM water, in PySCF, 3 runs (3 to 9 atoms): 7 to 149 s each on 4 vCPUs (AMD EPYC, Intel Xeon)."]}